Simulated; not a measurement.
{"formula": "ZnGe2Cl6", "space_group": "C2/c", "property": "spin–orbit splittings at the band edges", "method": {"name": "r²SCAN with spin–orbit coupling", "program": "dft", "known_error": "In our tests on 11 semiconductors with no atom heavier than tellurium, r²SCAN's split-off energies were typically 5% under the measured ones (in Carrier and Wei, arXiv:cond-mat/0403409), while its gaps are usually too narrow, and its spin splittings have had only one test against measurement (Sakano et al., arXiv:1205.3005)."}, "notes": ["The bands, and so the gap, were made self-consistent with spin–orbit coupling, with no atom moved.", "The crystal has an inversion, which with time reversal keeps every level twofold, so no band's spins are split.", "Coordinates of k are in the reciprocal axes of the conventional cell.", "The remaining notes are on the crystal's structure and ground state.", "The gap of a halide in r²SCAN+rVV10 is typically 25 to 35% too narrow, by our tests."], "values": {"r²SCAN_gap_without_the_coupling_eV": 3.4, "r²SCAN_gap_with_the_coupling_eV": 3.39, "valence_top_at": "near k = (0.63, 0.02, −0.51)", "conduction_bottom_at": "zone-boundary point k = (0.5, 0.5, −0.5)", "valence_spin_splitting_meV": 0, "valence_spin_splitting_coefficient_α_eV_Å": 0, "conduction_spin_splitting_meV": 0, "conduction_spin_splitting_coefficient_α_eV_Å": 0}, "structure": {"cell": {"a": 11.85, "b": 16.754, "c": 5.599, "beta": 122.26}, "sites": [["Zn", "4e", 0, 0.1861, 0.25], ["Ge", "8f", 0.1438, 0.4004, 0.1533], ["Cl", "8f", 0.1163, 0.1019, 0.628], ["Cl", "8f", 0.128, 0.2552, 0.1317], ["Cl", "8f", 0.1609, 0.4113, 0.5822]], "relaxed_in": "r²SCAN+rVV10", "starting_structure": "a calculated one from the Alexandria database"}, "ground_state": {"method": "r²SCAN+rVV10", "program": "dft", "energy_above_hull_meV_per_atom": 36, "magnetic_order": "none"}, "notes_on_the_results": {"notes": ["Without the coupling, the conduction edge at the zone-boundary point k = (0.5, 0.5, −0.5) has three levels within 235 meV. With it, the second pair of levels there lies 93 meV higher than the first, and the third 235 meV higher. The closest fit to one threefold level has a split-off energy of 12 meV. That doesn't count as a value, since unrelated levels can fit so small an energy by chance.", "Without the coupling, the valence edge isn't a threefold level that lies clear of the other bands, so it gets no split-off energy."]}, "run_times": {"this_property": ["r²SCAN single point (18 atoms, 24 k-points): 15 s on 4 vCPUs (Intel Xeon).", "r²SCAN single point (18 atoms, 96 k-points): 13 s on 16 vCPUs (Intel Xeon).", "r²SCAN single point with band energies, 3 runs (18 atoms, 24 k-points): from 5 s (bands at 18 k-points) to 15 s (bands at 45 k-points) on 16 vCPUs (Intel Xeon), summing to 27 s.", "r²SCAN+SOC single point with band energies (18 atoms, 24 k-points, with a search for the band edges over many further k-points): 38 s on 16 vCPUs (Intel Xeon).", "Together these used 22 vCPU-minutes."]}}